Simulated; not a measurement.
{"title": "SiCl₂(g) → SiCl₂*, at the two atoms of one dimer (bare Si and bare Si) on Si(001)-2×1", "sort": "addition to dangling bonds", "process": "epitaxy on Si from the vapour, or its doping, pretreatment or contamination", "equation": "SiCl₂(g) → SiCl₂*", "surface": "Si(001)-2×1: rows of dimers, eight to a cell. It is clean. The site is the two atoms of one dimer (Si and Si), which are bare. In the equation, * marks a group on the surface.", "molecules": ["dichlorosilylene"], "series": [{"series": "addition to dangling bonds, as the reaction changes (crystal: Si; face: (001)-2×1; cover of the other sites: none; at the two atoms of one dimer (bare Si and bare Si))", "what_changes": "the reaction", "here": "SiCl₂(g) → SiCl₂*"}, {"series": "addition to dangling bonds, as the crystal changes (reaction: SiCl₂(g) → SiCl₂*; face: (001)-2×1; cover of the other sites: none; site: the two atoms of one dimer)", "what_changes": "the crystal", "here": "Si, at the two atoms of one dimer (bare Si and bare Si)"}, {"series": "addition to dangling bonds, as the face changes (reaction: SiCl₂(g) → SiCl₂*; crystal: Si; cover of the other sites: none)", "what_changes": "the face", "here": "(001)-2×1, at the two atoms of one dimer (bare Si and bare Si)"}, {"series": "addition to dangling bonds, as the cover of the other sites changes (reaction: SiCl₂(g) → SiCl₂*; crystal: Si; face: (001)-2×1; at the two atoms of one dimer (bare Si and bare Si))", "what_changes": "the cover of the other sites", "here": "none"}, {"series": "addition to dangling bonds, as the site changes (reaction: SiCl₂(g) → SiCl₂*; crystal: Si; face: (001)-2×1; cover of the other sites: none)", "what_changes": "the site", "here": "at the two atoms of one dimer (bare Si and bare Si)"}, {"series": "addition to dangling bonds, as the site's atoms change (reaction: SiCl₂(g) → SiCl₂*; crystal: Si; face: (001)-2×1; cover of the other sites: none; site: the two atoms of one dimer)", "what_changes": "the site's atoms", "here": "at the two atoms of one dimer (bare Si and bare Si)"}], "method": {"slab": "The slab has 7 atomic layers, and was built at the bulk's r²SCAN+rVV10 lattice constants. Its lowest two layers are held, as is the underside's ending of H. The top's reconstruction and cover were chosen, and weren't tested against others. For this record DFT relaxed all but the 64 held atoms of the slab's 144 (Si₁₁₂H₃₂), in a periodic cell of 15.37 by 15.37 Å at 90° (2.36 nm²) that is 27.5 Å high.", "dft": "Plane-wave PAW DFT in our DFT code, with a cutoff of 510 eV (around which the plane waves fade out), the single k-point (0.25, 0.25), Gaussian smearing of 0.02 eV and a dipole correction. Each gas is one molecule in a box, at the same cutoff. Structures were converged on r²SCAN+rVV10's own forces, to 0.03 eV/Å unless a doubt says otherwise, by our optimiser, in which a learned potential only chooses the next point. Each energy is then a single point with a search for lower electronic states, magnetic ones included. The values in HSE06-D3(BJ), rev-vdW-DF2 and RPBE are such single points on r²SCAN+rVV10's structures, and not those methods' own minima or saddles. RPBE has no dispersion term, so can put a state that dispersion binds, as it does a large adsorbed molecule, far too high.", "search": "Paths were searched with the potential PET-MAD (PET-MAD-S 1.6, learned from r²SCAN without spin), with D3(BJ) added. From 1 choice of reacting atoms it relaxed 100 poses with the bonds half made, tried to climb from 6 of them to saddles, and drove the bonds from 10 other starts, and found 6 paths, repeats included. One of the lowest paths was then tried in DFT. A lower path, or another reaction altogether, may exist. Any barrier between the gas and the path's start wasn't searched for in DFT.", "zero_point_terms": "They are harmonic, from the vibrations of 9 atoms at and around the reacting bonds, with all the others held. Each is for r²SCAN+rVV10's own states, and needn't suit a method whose value is between others."}, "known_errors": ["This sort of step missed our check against measurements. Against the measured activation energy of acetylene's sticking on Si(001), with zero-point terms added and the lowest of our mechanisms, r²SCAN+rVV10 was 0.50 eV too low (311% of its size). On the same structures the error was 0.48 eV (302%) in HSE06-D3(BJ), 0.41 eV (255%) in rev-vdW-DF2, 0.01 eV (6%) in RPBE. An apparent activation energy of sticking is only a rough measure of the saddle's energy from the gas.", "In 94 random steps of this kind, a second search with two to four times the tries found a path more than 0.1 eV lower, or one with no barrier, in 6, where barriers averaged 1.0 eV. Six slower ones hadn't ended, and neither search can find a mechanism that wasn't among its routes.", "On our structures, mostly of non-metals, VASP's single points repeated 133 of r²SCAN+rVV10's barriers to 0.008 eV on average (1% of their mean size), and 159 reaction energies to 0.012 eV (1%). A finer k-mesh moved such values by under 0.01 eV on average (under 1%), and by 0.17 eV at most.", "Energies are electronic ones, extrapolated to no smearing, with no zero-point, thermal or entropy terms and no spin–orbit coupling. They hold for this slab and coverage, and the slab's size wasn't varied for this case."], "reacting_bonds": {"site_and_mechanism": "the Si atom bridges the two sites", "bonds_to_form": ["Si145–Si11", "Si145–Si12"]}, "outcome": "No barrier was found along this path. DFT followed it downhill to the reacted state. It starts 0.25 eV below the reactants apart, with the gas's nearest atom 3.8 Å from one of the surface's.", "values": [{"quantity": "barrier from the path's start to its end", "definition": "No saddle was found, in r²SCAN+rVV10. The other methods didn't test that.", "eV": {"r²SCAN+rVV10": 0.0}}, {"quantity": "reaction energy", "definition": "The energy of the path's end less that of the reactants apart. It's negative where the step releases energy. The product is the minimum in which this path ends, and may not be the lowest.", "eV": {"r²SCAN+rVV10": -2.67, "HSE06-D3(BJ)": -2.68, "rev-vdW-DF2": -2.22, "RPBE": -1.71}, "agreement": "The slab's 3 methods with dispersion agree on the sign, and span 0.46 eV, or 17% of r²SCAN+rVV10's value. RPBE, without dispersion, has the same sign as r²SCAN+rVV10.", "zero_point_term_to_add_eV": {"r²SCAN+rVV10": 0.07}}], "notes": ["HSE06-D3(BJ)'s values are less sure, since the program warned of the surface before the step and the path's end (dispersion reference change)."], "states": {"about": "All of these are r²SCAN+rVV10's, unless a key names another method. An atom's number is its place in the cell, and a bonded neighbour is any atom within about 1.3 times the sum of the covalent radii, which at a saddle can be a mere contact. Energies count from the surface before the step, with any arriving gas far away. Bader's charges are left out where their basins were doubtful, and on a slab with covalent bonds between like atoms, where their signs can mislead. Löwdin's are on another scale, and are too positive by the electrons that their orbitals miss, as their mean shows. A slab's gap and edges are those of the whole thin slab at its k-points, surface states and underside included, so they aren't the material's own. Those points omit Γ, so they can overstate even the slab's gap, and serve only to compare states. Where a molecule has no bound empty level, its LUMO is a state of its box. The dipole is the whole cell's, and is positive where its positive end is on top.", "in_order": [{"state": "the surface before the step", "is": "a minimum", "bonded_neighbours_Å": {"Si11": "Si12 2.34, Si23 2.39, Si27 2.39", "Si12": "Si24 2.33, Si28 2.33, Si11 2.34"}, "loewdin_charges_e": {"Si11": -0.12, "Si12": 0.24, "mean of all atoms": 0.04}, "gap_eV": {"r²SCAN+rVV10": 0.58, "HSE06-D3(BJ)": 0.96}, "band_edges_from_the_vacuum_eV": {"r²SCAN+rVV10": {"highest_filled": -5.34, "lowest_empty": -4.76}, "HSE06-D3(BJ)": {"highest_filled": -5.51, "lowest_empty": -4.55}}, "dipole_e_Å": -0.33}, {"state": "the arriving gas", "is": "a molecule of SiCl₂", "bonded_neighbours_Å": {"Si145": "Cl146 2.08, Cl147 2.08"}, "loewdin_charges_e": {"Si145": 0.6, "mean of all atoms": 0.06}, "homo_lumo_gap_eV": {"r²SCAN+rVV10": 3.3, "HSE06-D3(BJ)": 4.12}}, {"state": "the path's start", "is": "no minimum, but the point from which DFT's free relaxation began, as the potential's search placed it", "energy_eV": -0.25, "lengths_Å": {"Si145–Si11": 3.83, "Si145–Si12": 4.35}}, {"state": "the path's end", "is": "a minimum", "energy_eV": -2.67, "lengths_Å": {"Si145–Si11": 2.31, "Si145–Si12": 2.32}, "bonded_neighbours_Å": {"Si11": "Si145 2.31, Si27 2.34, Si23 2.34, Si12 2.45", "Si12": "Si145 2.32, Si28 2.36, Si24 2.36, Si11 2.45", "Si145": "Cl147 2.05, Cl146 2.05, Si11 2.31, Si12 2.32"}, "loewdin_charges_e": {"Si11": -0.03, "Si12": -0.03, "Si145": 0.71, "mean of all atoms": 0.04}, "gap_eV": {"r²SCAN+rVV10": 0.64, "HSE06-D3(BJ)": 1.02}, "dipole_e_Å": -0.37}]}, "structures": {"about": "Positions in Å of the reacting groups and the atoms that hold them, with the vacuum along +z. The slab is periodic in its plane, so two bonded atoms may be printed a cell apart. The minima and saddles are r²SCAN+rVV10's.", "the path's start": "Si11 8.33 7.68 15.31; Si12 10.57 7.69 14.56; Si23 7.79 5.87 13.83; Si24 11.43 5.66 13.81; Si27 7.79 9.50 13.83; Si28 11.43 9.72 13.81; Si145 9.80 7.58 18.84; Cl146 9.08 5.82 19.72; Cl147 8.80 9.01 19.99", "the path's end": "Si11 8.43 7.69 14.90; Si12 10.88 7.69 14.90; Si23 7.78 5.75 13.76; Si24 11.42 5.67 13.81; Si27 7.78 9.62 13.76; Si28 11.42 9.71 13.81; Si145 9.65 7.69 16.87; Cl146 9.58 6.01 18.04; Cl147 9.59 9.36 18.04"}, "run_times": ["relaxations with the learned potential PET-MAD and D3(BJ) (144 atoms): 34 s on 8 vCPUs (AMD EPYC).", "r²SCAN+rVV10 relaxation in our DFT code, with the learned potential PET-MAD choosing the steps, 2 runs (144 atoms): 44 to 70 s each on 16 vCPUs (AMD EPYC).", "r²SCAN+rVV10 single point in our DFT code, with a search for lower electronic states, 4 runs (144 to 147 atoms): 110 to 333 s each on 16 vCPUs (AMD EPYC, Intel Xeon).", "search for the step's paths with the learned potential PET-MAD and D3(BJ) (147 atoms): 1,165 s on 16 vCPUs (AMD EPYC).", "r²SCAN+rVV10 relaxation of a molecule in our DFT code, with the learned potential PET-MAD choosing the steps (3 atoms): 15 s on 8 vCPUs (AMD EPYC).", "r²SCAN+rVV10 single point of a molecule in our DFT code, with a search for lower electronic states (3 atoms): 24 s on 8 vCPUs (AMD EPYC).", "r²SCAN+rVV10 search for saddles and their ends in our DFT code, with the learned potential PET-MAD choosing the steps (147 atoms): 266 s on 16 vCPUs (Intel Xeon).", "rev-vdW-DF2 single point of a molecule in our DFT code, with a search for lower electronic states (3 atoms): 11 s on 8 vCPUs (AMD EPYC).", "RPBE single point of a molecule in our DFT code, with a search for lower electronic states (3 atoms): 6 s on 8 vCPUs (AMD EPYC).", "HSE06-D3(BJ) single point of a molecule in our DFT code, with a search for lower electronic states (3 atoms): 16 s on 8 vCPUs (AMD EPYC).", "rev-vdW-DF2 single point in our DFT code, with a search for lower electronic states, 2 runs (144 to 147 atoms): 59 to 64 s each on 16 vCPUs (AMD EPYC).", "RPBE single point in our DFT code, with a search for lower electronic states, 2 runs (144 to 147 atoms): 51 to 57 s each on 16 vCPUs (AMD EPYC).", "HSE06-D3(BJ) single point in our DFT code, with a search for lower electronic states, 2 runs (144 to 147 atoms): 20 to 22 s each on one H200.", "r²SCAN+rVV10 force constants by finite differences in our DFT code, 2 runs (144 to 147 atoms): 368 to 569 s each on 16 vCPUs (AMD EPYC).", "r²SCAN+rVV10 force constants by finite differences in our DFT code (3 atoms): 42 s on 8 vCPUs (AMD EPYC)."]}